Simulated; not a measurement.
{"formula": "Zr2PdAu", "space_group": "Pmc2_1", "property": "magnetic moments under pressure", "method": {"name": "r²SCAN, from cells of slightly less and more volume with the shape and atoms relaxed, at 0 K", "program": "dft", "known_error": "In our tests of r²SCAN on three strongly magnetic metals, the net moment's fall with pressure was within 12% of the measured one in two of them, but three times too small in YFe₂, and in 29 crystals whose d ln m/d ln V was 1 or more, another meta-GGA found no magnetic order in half, and typically differed by a factor of two in the rest."}, "notes": ["The values leave out spin–orbit coupling."], "caution": "Some of these results are doubtful; see the notes after them.", "structure": {"cell": {"a": 4.42, "b": 5.562, "c": 6.405}, "sites": [["Zr", "2a", 0, 0.1218, 0], ["Zr", "2b", 0.5, 0.3974, 0.343], ["Pd", "2a", 0, 0.4007, 0.6239], ["Au", "2b", 0.5, 0.0971, 0.715]], "relaxed_in": "r²SCAN", "starting_structure": "a guess, made by putting other elements into another crystal's structure, and relaxing or resizing it with learned potentials"}, "values": {"log_moment_slope_with_log_volume": null, "hydrostatic_bulk_modulus_GPa": 139}, "ground_state": {"method": "r²SCAN", "program": "dft", "energy_above_hull_meV_per_atom": 21, "magnetic_order": "ferromagnetic", "kind_of_order_is_decided_in_this_method": false}, "notes_on_the_results": {"notes": ["With 2% less and more volume (steps of 0.02 in ln V), and the shape and atoms relaxed, in the same magnetic order, the pressure changes by +2.89 and −2.69 GPa, which is a bulk modulus of 139 GPa. Each 1% of volume changes a by 0.16%, b by 0.18% and c by 0.66%.", "The integral of the spin density's size, which is 0.07 μB per atom, changes by −6.68% when squeezed and by −4.77% when stretched. Those make no single slope, as where the spin state changes. The squeezed side alone gives a d ln m/d ln V of 3.34 and the stretched side −2.38, and neither counts as a result.", "The remaining notes are on the crystal's structure and ground state.", "The magnetic order is undecided, since the lowest states are too close to rank with confidence. DFT often gives a metal weak moments that the real one lacks, so this one's may not be real."]}, "run_times": {"this_property": ["r²SCAN relaxation in a fixed cell, 6 runs (8 atoms, 588 k-points, spin-polarised): from 58 s (1 step) to 5.1 min (4 steps) on 16 vCPUs (Intel Xeon), summing to 15 min."]}}